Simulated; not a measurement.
{"formula": "CdO", "space_group": "Fm-3m", "property": "the electronic and static permittivities, Born charges and optical vibrations at Γ", "method": {"name": "the dielectric response, starting from the crystal as relaxed in r²SCAN0", "program": "our DFT code", "run_in": "r²SCAN0", "as_run": ["Our DFT code calculated the response to a field and the vibrations at Γ by perturbation theory in r²SCAN0, for the relaxed crystal."], "by_quantity": ["birefringence: r²SCAN0, of the electrons alone, at long wavelengths; in size", "refractive index: r²SCAN0, of the electrons alone, at long wavelengths"], "in_general": "Perturbation theory gives the electronic permittivity and, except in most magnets, the Born charges. Where it can't take the ground state's functional, another stands in. Harmonic vibrations give the ions' part. Against measurements, r²SCAN's electronic permittivity was typically 5% off (HSE06's 2%), at worst 31% high or 66% low, and the top frequency 3%. Across 120 crystals, r²SCAN's static permittivity was typically 4% off below 20, and 21% above. Our DFT code gives the electrons' response and force constants. A repeat uses VASP. Our own scripts take slopes where runs give only forces or Berry phases, impose symmetry and sum rules, find the modes, and apply Gonze and Lee's formulas."}, "notes": ["Our DFT code calculated the response to a field and the vibrations at Γ by perturbation theory in r²SCAN0, for the relaxed crystal."], "values": {"electronic_permittivity": 4.71, "static_permittivity": 15.9, "refractive_index": 2.171, "birefringence": 0, "lowest_optical_vibration_at_Γ_in_cm⁻¹": 272, "highest_vibration_at_Γ_without_the_longitudinal_shift_in_cm⁻¹": 272, "highest_vibration_at_Γ_with_the_longitudinal_shift_in_cm⁻¹": 500}, "structure": {"cell": {"a": 4.674}, "sites": [["Cd", "4a", 0, 0, 0], ["O", "4b", 0.5, 0.5, 0.5]], "relaxed_in": "r²SCAN0", "starting_structure": "a measured one from the Crystallography Open Database"}, "notes_on_the_results": {"notes": ["Electronic permittivity ε∞, with the ions held: 4.71. Well below the gap and above the vibrations, the mean gives a refractive index of 2.171.", "Born charges in e, as means over directions: Cd +2.45, O −2.45.", "Static permittivity, with the ions free and the cell held: 15.9. The ions' part comes from the vibration at 272 cm⁻¹, whose kinetic energy is 88% O and 12% Cd.", "Optical vibrations at Γ, without the longitudinal shift, in cm⁻¹: 272* (×3). Those marked * are infrared-active. With the field that a long polar wave brings, the highest frequency in any direction is 500 cm⁻¹."]}, "run_times": {"this_calculation": ["Our DFT code, r²SCAN0 DFPT Γ-point phonons with their ground state (2 atoms, 8×8×8 k-mesh): 18 s on 16 vCPUs (Intel Xeon).", "Our DFT code, r²SCAN0 single point (2 atoms, 6×6×6 k-mesh): 3 s on 16 vCPUs (Intel Xeon).", "Our DFT code, r²SCAN0 DFPT permittivity and Born charges with their ground state, 2 runs (2 atoms): 19 s (6×6×6 k-mesh) and 19 s (9×9×9 k-mesh) on 16 vCPUs (Intel Xeon).", "Together these used 16 vCPU-minutes."]}}